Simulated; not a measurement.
{"material": "amorphous Ge₃₉P₅Te₅₆", "nominal_atomic_percent": {"Ge": 39.0, "P": 5.0, "Te": 56.0}, "how_its_cells_were_made": "A learned potential (a NEP) cooled 6 melts of about 100 atoms (starting temperature 1200 K) at 0.7 to 2.1 K/ps, under 0.3 GPa, and another, PET-MAD, annealed them. VASP, in r²SCAN+rVV10 without spin, then relaxed each glass's atoms and volume at 0 K. The melts were cooled under a load, which was chosen to bring six trial glasses near their measured densities. So fast a quench leaves more disorder than a real glass has, and the composition may really crystallise or unmix.", "cell": "Number 4 of 6. One cell's values scatter about the glass's.", "atoms_in_the_cell": {"Ge": 39, "P": 6, "Te": 56}, "structure": {"method": "A learned potential's quench, last relaxed in r²SCAN+rVV10 by our DFT code.", "cubic_cell_side_angstrom": 14.551, "positions_angstrom": {"Ge": [[7.11, 10.09, 3.8], [11.49, 6.78, 8.3], [8.83, 2.25, 3.45], [2.06, 8.99, 14.49], [14.5, 5.33, 0.82], [7.9, 7.71, 10.22], [9.96, 12.62, 4.4], [5.57, 8.16, 7.56], [11.56, 0.3, 0.61], [13.5, 13.79, 8.73], [7.04, 5.53, 11.66], [14.32, 5.7, 5.43], [4.35, 10.07, 0.34], [7.37, 11.89, 7.79], [5.61, 4.68, 9.41], [3.94, 7.91, 11.33], [11.23, 10.81, 8.41], [4.12, 0.8, 13.94], [6.86, 14.48, 11.04], [5.96, 10.61, 13.03], [2.26, 3.05, 7.12], [10.22, 0.81, 7.03], [7.84, 7.52, 0.45], [4.12, 6.18, 3.64], [12.23, 9.22, 4.81], [12.29, 12.49, 12.76], [2.23, 12.73, 6.66], [1.86, 2.96, 2.01], [9.96, 0.4, 9.43], [10.26, 10.98, 0.93], [1.95, 11.03, 2.94], [3.65, 11.66, 10.16], [9.45, 3.63, 14.32], [10.73, 3.27, 6.28], [11.52, 6.19, 2.55], [8.48, 8.13, 4.84], [2.95, 4.89, 13.21], [12.88, 3.3, 9.23], [0.11, 0.58, 4.25]], "P": [[7.81, 2.0, 13.9], [5.14, 9.93, 10.88], [6.63, 9.56, 9.33], [5.18, 1.74, 11.96], [4.42, 3.42, 14.47], [6.19, 3.33, 13.12]], "Te": [[8.02, 14.28, 6.15], [6.87, 2.83, 5.63], [14.32, 4.87, 10.63], [13.96, 4.01, 3.06], [9.87, 13.37, 13.76], [2.61, 1.59, 4.85], [2.61, 10.51, 8.04], [8.97, 12.6, 10.12], [2.53, 9.07, 4.64], [5.75, 8.58, 2.02], [9.22, 4.61, 2.18], [5.33, 10.84, 5.59], [8.31, 2.21, 10.29], [12.4, 6.57, 0.03], [7.65, 6.41, 7.9], [2.49, 5.42, 5.81], [4.93, 2.6, 7.72], [12.48, 0.95, 10.52], [2.29, 6.61, 1.09], [7.97, 12.2, 2.5], [4.01, 12.22, 1.76], [12.14, 11.7, 2.84], [12.31, 10.0, 13.46], [2.13, 0.26, 12.14], [1.48, 8.5, 11.96], [1.3, 0.35, 1.85], [6.07, 13.17, 13.33], [7.2, 1.13, 1.59], [11.99, 13.42, 6.53], [10.43, 4.33, 8.92], [14.1, 7.08, 8.7], [5.3, 6.85, 13.29], [9.48, 5.69, 12.75], [6.52, 5.53, 4.84], [0.78, 3.29, 13.94], [5.12, 13.56, 9.15], [8.33, 9.64, 13.28], [10.52, 8.52, 10.07], [9.43, 10.36, 6.16], [3.63, 6.66, 9.04], [9.79, 8.35, 2.34], [13.45, 9.72, 7.18], [4.28, 13.62, 5.26], [11.04, 0.72, 3.18], [11.75, 2.58, 13.91], [0.13, 10.41, 1.03], [13.44, 2.81, 6.75], [11.14, 6.71, 5.69], [1.46, 14.52, 8.45], [2.11, 12.05, 12.27], [13.92, 14.08, 14.2], [3.5, 3.27, 10.88], [14.54, 7.97, 3.81], [5.41, 4.37, 2.05], [13.26, 11.71, 10.32], [0.41, 12.38, 4.75]]}}, "density": {"method": "The volume that VASP's r²SCAN+rVV10 gave after the learned potential's quench.", "known_error": "It was about 4% under the measured density in 32 chalcogenide glasses and films.", "g_per_cm3": 5.48}, "thermal_conductivity": {"method": "Calculated by the harmonic theory of Allen and Feldman, in r²SCAN+rVV10 without spin, by our plane-wave PAW DFT code. That relaxed the cell's atoms again at its volume, to 0.003 eV/Å, and found its force constants by perturbation theory, at 300 eV and Γ. They were interpolated to 4×4×4 wavevectors. The long-ranged forces of the Born charges are left out in this cell, where the filled and empty levels at that k-point, which may be a defect's, lie within 0.5 eV, and the levels there are smeared by 0.05 eV. A mode's diffusivity sums its couplings to the others by the heat flux, and we gave that sum's delta function a Gaussian's standard deviation of 0.31 meV, which is four spacings of the lower half of the modes. The modes have Bose–Einstein statistics, and the structure is frozen at every temperature. Anharmonicity, the long free paths of sound waves, any electrons' heat and a film's interfaces are left out.", "known_error": "It usually reads low, and it failed its check on changes. For about 35 chalcogenide glasses and films at room temperature, it gave a median of about 0.75 of the measured value, and 0.6 to 1.15 for eight in ten. Most bulk selenides read about 0.7, as did Ge₂Sb₂Te₅, the best-measured film, while one laboratory's films and two Te-rich glasses mostly read high. It followed the changes among bulk Ge–Ga–Se glasses, but among like tellurides it did worse than assuming none. Other temperatures are unchecked, and many such glasses soften or crystallise below 600 K.", "at_300_k_w_per_m_k": 0.165, "along_x_y_and_z_at_300_k_w_per_m_k": [0.153, 0.179, 0.163], "by_temperature_w_per_m_k": {"100 K": 0.154, "150 K": 0.16, "200 K": 0.163, "250 K": 0.164, "300 K": 0.165, "400 K": 0.166, "500 K": 0.166, "600 K": 0.166}}, "notes_on_the_results": {"remarks": ["1 of the 6 melts showed Bragg peaks at first, and ended amorphous only when cooled again, faster."]}, "run_times": ["r²SCAN+rVV10 relaxation, perturbation theory and Allen–Feldman sums in our DFT code (101 atoms): 968 s on 16 vCPUs (AMD EPYC)."]}